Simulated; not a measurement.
{"formula": "CaPdPt2B", "space_group": "P4/mmm", "property": "relaxed structure and formation energy", "method": {"name": "r²SCAN", "program": "our DFT code", "known_error": "On alloys and other crystals with few anions or none in our tests, it missed measured formation enthalpies by 0.05 eV per atom and volumes by 1.5% on average. Its competing phases and elements may have used any of our builds. Put on one zero, their energies agreed within 0.13 meV per atom in nine of ten, but about one magnetic run in fifty ended in another state."}, "notes": ["A learned potential took the relaxation's first steps, and DFT finished it. No distortion of lower symmetry was looked for, except any that an order of spins or orbitals brings, so the crystal may be unstable against one.", "The values with spin–orbit coupling rest on a further run, with no atom moved. All the others leave it out. In our tests on six compounds, our DFT code and VASP differed by 0.01 eV per atom on average in the coupling's effect on the formation energy.", "The hull is built from a list of measured and predicted phases of these elements, in the same method. Most of those were relaxed by a learned potential and then loosely by DFT, which in a few left the potential's cell as it was.", "In our tests the cohesive energies of 22 transition metals missed by 0.4 eV per atom on average, and a compound carries its elements' errors in proportion.", "The states at the Fermi level are averaged over about 0.1 eV.", "Our list of phases has no other structure of this formula, so none was compared."], "caution": "Some of these results are doubtful; see the notes after them.", "values": {"formation_energy_eV_per_atom": -0.681, "energy_above_hull_meV_per_atom": 88, "cohesive_energy_eV_per_atom": 5.43, "band_gap_eV": 0.0, "states_at_fermi_level_per_eV_per_atom": 0.45, "unenhanced_sommerfeld_coefficient_mJ_per_K2_per_mol_of_atoms": 1.06, "density_g_per_cm3": 11.59, "volume_Å3_per_atom": 15.68, "magnetic_order": "none", "formation_energy_with_spin_orbit_eV_per_atom": -0.654, "band_gap_with_spin_orbit_eV": 0.0, "states_at_fermi_level_with_spin_orbit_per_eV_per_atom": 0.42, "dimensions_of_bonding": 3, "is_polar": false, "nearest_neighbours_Å": {"Pt–B": 2.1, "Pd–B": 2.23, "Ca–Pd": 2.97}, "neighbours": {"Ca": "4 Pd at 2.97 Å and 8 Pt at 3.06 Å [cuboctahedron]", "Pd": "2 B at 2.23 Å (180° apart) and 4 Ca at 2.97 Å", "Pt": "2 B at 2.10 Å (180° apart), 4 Pt at 2.97 Å, 4 Ca at 3.06 Å and 4 Pd at 3.06 Å", "B": "4 Pt at 2.10 Å and 2 Pd at 2.23 Å [BPt₄Pd₂ octahedron]"}, "lowest_mixture_of_other_formulas": [{"formula": "Ca3Pt7B2", "space_group": "R-3m", "share_of_atoms": 0.686, "formation_energy_eV_per_atom": -0.917, "structure_is_by_analogy": true}, {"formula": "Pd2B", "space_group": "Pnnm", "share_of_atoms": 0.181, "formation_energy_eV_per_atom": -0.277, "structure_is_from": "the Materials Project"}, {"formula": "Ca2Pd6B", "space_group": "Fm-3m", "share_of_atoms": 0.119, "formation_energy_eV_per_atom": -0.699, "structure_is_from": "Alexandria"}, {"formula": "CaB6", "space_group": "Pm-3m", "share_of_atoms": 0.014, "formation_energy_eV_per_atom": -0.477, "structure_is_from": "the Materials Project"}], "energy_above_that_mixture_meV_per_atom": 88}, "structure": {"cell": {"a": 4.196, "c": 4.455}, "sites": [["Ca", "1a", 0, 0, 0], ["Pd", "1c", 0.5, 0.5, 0], ["Pt", "2e", 0, 0.5, 0.5], ["B", "1d", 0.5, 0.5, 0.5]], "relaxed_in": "r²SCAN", "before_relaxation": {"source": "a calculated one from the Alexandria database", "space_group": "P4/mmm", "cell": {"a": 4.246, "c": 4.453}, "sites": [["Ca", "1a", 0, 0, 0], ["Pd", "1c", 0.5, 0.5, 0], ["Pt", "2e", 0, 0.5, 0.5], ["B", "1d", 0.5, 0.5, 0.5]]}}, "notes_on_the_results": {"notes": ["In a separate calculation of its elastic constants at 0 K, a strain lowered the structure's energy, so it came out mechanically unstable. These values are for it undistorted.", "The formation energy is relative to fcc Ca, fcc Pd (ferromagnetic in r²SCAN, unlike the real metal; the moments lower that metal by about 10 meV per Pd atom), fcc Pt and α-rhombohedral B.", "No lower state came from starting with parallel or opposed spins."]}, "run_times": {"relaxation_and_ground_state": ["The learned potential PET-MAD, first guess at the structure, which DFT may not use (5 atoms): 14 s on 4 vCPUs (AMD EPYC).", "Our DFT code, r²SCAN single point, 12 runs: from 4 s (5 atoms, 392 k-points, light settings) to 30 s (10 atoms, 216 k-points, spin-polarised, light settings) on 4 vCPUs, summing to 2.0 min.", "Our DFT code, r²SCAN relaxation, 2 runs (5 atoms, 5 steps): 8 s (432 k-points) and 12 s (1,134 k-points) on 4 vCPUs (AMD EPYC).", "Our DFT code, r²SCAN single point with band energies (5 atoms, 588 k-points, bands at 249 k-points): 9 s on 4 vCPUs (Intel Xeon).", "Our DFT code, r²SCAN single point with density of states (5 atoms, 250 k-points, 2,000-point k-mesh for the density of states): 14 s on 4 vCPUs (AMD EPYC).", "Our DFT code, r²SCAN+SOC single point with density of states (5 atoms, 250 k-points, 2,000-point k-mesh for the density of states): 10 s on 16 vCPUs (AMD EPYC).", "Together these used 14 vCPU-minutes."]}}